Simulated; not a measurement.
{"formula": "CuSnTe2", "space_group": "P2/m", "property": "optical response and colour of a metal", "method": {"name": "r²SCAN+rVV10", "program": "dft", "known_error": "In our tests on 21 metals, its reflectance near 633 nm missed the measured one by 4 percentage points in the median, but by 19 to 28 in copper, TiN and AuAl₂, and in an earlier test by 38 in VN."}, "notes": ["The spectrum is that of independent particles, without local fields or spin–orbit coupling. The free electrons' damping isn't calculated, but taken as 0.1 eV. The transitions between bands are smeared by 0.1 eV, and their lifetimes, which would smooth peaks and dips, are left out.", "A reflectance is a flat surface's at normal incidence, and the colour is that of its mirror reflection in daylight. They and ε are means over polarisations. The film is free-standing and has that mean ε, and the sunlight is AM1.5G. The sphere is far smaller than the wavelength, and a value for a range is a mean over photon energy. The dip is the lowest clear local minimum from 390 to 750 nm, and its place is only rough.", "r²SCAN+rVV10 puts the filled d bands of Cu too high, so any transitions from them begin too low, in a true metal by some tenths of an eV.", "The lowest plasmon is taken as the first energy at which ε₁ rises through zero with an ε₂ under 2, or under 5 if that zero is sharp. The strongest peak of energy loss can lie far higher. Over 8 eV ε₁ often grazes zero, so the plasmon can be many eV wide, and another zero could have counted. Its energy hasn't been tested against measurement."], "structure": {"cell": {"a": 7.161, "b": 4.31, "c": 7.32, "beta": 93.94}, "sites": [["Cu", "2m", 0.4011, 0, 0.3492], ["Sn", "1a", 0, 0, 0], ["Sn", "1f", 0, 0.5, 0.5], ["Te", "2m", 0.2469, 0, 0.6717], ["Te", "2n", 0.2593, 0.5, 0.194]], "relaxed_in": "r²SCAN+rVV10", "starting_structure": "a calculated one from the Alexandria database"}, "values": {"unscreened_plasma_energy_of_free_electrons_eV": 2.6, "least_unscreened_plasma_energy_over_polarisations_eV": 2.04, "polarisation_of_plasmon_and_onset": "in the direction in which the crystal conducts best", "lowest_plasmon_eV": 14.88, "interband_onset_eV": null, "reflectance_percent": {"450 nm": 46, "550 nm": 48, "633 nm": 44, "650 nm": 43}, "permittivity_at_633_nm": {"ε1": 11, "ε2": 15}, "dip_in_reflectance": {"wavelength_nm": 720, "reflectance_percent": 42}, "interband_ε2": {"0.5 eV": 29, "0.75 eV": 22, "1 eV": 16, "1.25 eV": 15, "1.5 eV": 14, "2 eV": 15, "3 eV": 18, "5 eV": 8.3}, "colour_CIELAB": {"L*": 74, "a*": -1, "b*": 0, "C*": 1}, "sunlight_absorbed_by_an_opaque_piece_percent": 54, "daylight_through_a_10_nm_film_percent": 25, "width_of_hyperbolic_range_eV": 0.0, "absorption_of_a_small_sphere_in_water_um2_per_um3": {"400 to 700 nm": 11, "700 to 1350 nm": 5.7}, "mean_interband_ε2_from_800_to_2500_nm": 19}, "ground_state": {"method": "r²SCAN+rVV10", "program": "dft", "energy_above_hull_meV_per_atom": 73, "magnetic_order": "none"}, "notes_on_the_results": {"notes": ["The free electrons' plasma energy is 2.60 eV (3.2 along b, 2.5 at 42° from c and 2.0 at 38° from a). The plasmon is given for light polarised in the direction in which the crystal conducts best. That polarisation's ε₁ first rises through zero at 0.82 eV, but with an ε₂ of 19 that is too damped to count as a plasmon. The lowest zero that is sharp, or has little loss, is the plasmon at 14.88 eV.", "Up to 8 eV, the mean ε₂ of the transitions between bands has local peaks of 33 at 0.6 eV and 18 at 3.0 eV. For light polarised in the direction in which the crystal conducts best, the ε₂ of the transitions between bands is already over 1 at 0.3 eV, the lowest energy that is looked at, so no onset is given. A clear window, in which it stays under 1 just above the plasmon, is looked for only where the plasmon lies under 5 eV.", "The absorption of a small sphere of it in water has no strong, clear peak between 0.5 and 5 eV, but rises to 62 μm² per μm³ by 5 eV. The sphere's plasmon needs ε₁ near −3.5 and a small ε₂.", "From 0.3 eV, the lowest energy that is looked at, to 0.87 eV, ε₁ is negative for one polarisation and positive for another, and that is the widest of several such stretches. But to count as hyperbolic it has to be larger in size than ε₂ in both, and no such range is 0.05 eV wide. Within that stretch it comes nearest at 0.39 eV, where ε is −43 + 45i along b and 22 + 22i at 42° from c."]}, "run_times": {"this_property": ["r²SCAN+rVV10 single point with independent-particle optics (8 atoms, 252 k-points, 63-point k-mesh for the optics, 128 bands, k·p interpolation between the k-points): 31 s on 16 vCPUs (AMD EPYC)."]}}